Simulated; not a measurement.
{"series": "Be in the voids of amorphous Ta–Si–N with about 2.5 to 3 Ta to each Si", "what_changes": "the share of N", "about": "These values are gathered from the members' own records, and the series may have further members that aren't given here. A pair of members is compared in the methods that have both. The methods disagree on it if two put it in opposite orders, each by more than any stated margin, and it's otherwise too close to tell if one is within that margin. Signs are counted likewise. A percentage is null where the mean size is within the margin. Agreement between methods doesn't show that they're right.", "quantities": [{"quantity": "the mean solution energy of an extra atom that was put into a void, against its element, in eV", "methods_and_checks": ["Plane-wave PAW DFT, on paths that a learned potential proposed, in cells of 100 to 120 atoms that learned potentials quenched. The other methods are single points on them, and PBEsol's and RPBE's are scaled to their own volumes. This missed its check. It rests on three loose measurements of Cu's activation energy, with a mark of 25% on average. The last probably includes the energy of solution, and our mean top over the element is 58% under it. We found no value that we could use for amorphous Ta–N, Ta–Si–N, Ti–Si–N, W–N or a carbide. In 32 scored cases in metallic glasses the same barrier was on average 53% off, and too low in all. So these single hops' barriers and rates shouldn't be taken for those of long-range diffusion. No solution energy was checked. Sites differ, so in nitrides and carbides a case's mean solution energy has a standard error of about 0.24 eV (34% of its typical size), and its mean barrier one of 0.23 eV (18%). In other hosts those are 0.16 eV (26%) and 0.18 eV (16%)."], "members": [{"member": "amorphous Ta₇₅Si₂₅", "r²SCAN": 0.13, "PBEsol": 0.12, "RPBE": 0.12}, {"member": "amorphous Ta₅₀Si₂₀N₃₀", "PBEsol": 0.02, "RPBE": 0.21}, {"member": "amorphous Ta₃₆Si₁₄N₅₀", "note": "Its record has doubts on 3 of 6 places.", "r²SCAN": -0.55, "PBEsol": -0.66, "RPBE": -0.37}]}, {"quantity": "the mean barrier of the lowest single hop that was found from where it came to rest, in eV", "methods_and_checks": ["Plane-wave PAW DFT, on paths that a learned potential proposed, in cells of 100 to 120 atoms that learned potentials quenched. The other methods are single points on them, and PBEsol's and RPBE's are scaled to their own volumes. This missed its check. It rests on three loose measurements of Cu's activation energy, with a mark of 25% on average. The last probably includes the energy of solution, and our mean top over the element is 58% under it. We found no value that we could use for amorphous Ta–N, Ta–Si–N, Ti–Si–N, W–N or a carbide. In 32 scored cases in metallic glasses the same barrier was on average 53% off, and too low in all. So these single hops' barriers and rates shouldn't be taken for those of long-range diffusion. No solution energy was checked. Sites differ, so in nitrides and carbides a case's mean solution energy has a standard error of about 0.24 eV (34% of its typical size), and its mean barrier one of 0.23 eV (18%). In other hosts those are 0.16 eV (26%) and 0.18 eV (16%)."], "members": [{"member": "amorphous Ta₇₅Si₂₅", "r²SCAN": 1.18, "PBEsol": 1.12, "RPBE": 1.12}, {"member": "amorphous Ta₅₀Si₂₀N₃₀", "r²SCAN": 0.98, "PBEsol": 0.93, "RPBE": 0.87}, {"member": "amorphous Ta₃₆Si₁₄N₅₀", "note": "Its record has doubts on 3 of 6 places.", "r²SCAN": 0.92, "PBEsol": 0.75, "RPBE": 0.83}], "agreement": {"margin": 0.05, "all methods": {"on_each_member's_sign": {"agree": 3, "disagree": 0}, "on_each_pair's_order": {"agree": 2, "disagree": 0, "too_close_to_tell": 1}}, "PBEsol against r²SCAN": {"on_each_member's_sign": {"agree": 3, "disagree": 0}, "on_each_pair's_order": {"agree": 3, "disagree": 0}, "mean_difference": -0.0933, "mean_absolute_difference_as_percent_of_the_mean_size": 9.1, "mean_absolute_difference_in_changes_between_members_as_percent_of_their_mean_size": 46.2}, "RPBE against r²SCAN": {"on_each_member's_sign": {"agree": 3, "disagree": 0}, "on_each_pair's_order": {"agree": 2, "disagree": 0, "too_close_to_tell": 1}, "mean_difference": -0.0867, "mean_absolute_difference_as_percent_of_the_mean_size": 8.4, "mean_absolute_difference_in_changes_between_members_as_percent_of_their_mean_size": 19.2}}}, {"quantity": "the mean energy at that hop's top, against the guest's element, in eV", "methods_and_checks": ["Plane-wave PAW DFT, on paths that a learned potential proposed, in cells of 100 to 120 atoms that learned potentials quenched. The other methods are single points on them, and PBEsol's and RPBE's are scaled to their own volumes. This missed its check. It rests on three loose measurements of Cu's activation energy, with a mark of 25% on average. The last probably includes the energy of solution, and our mean top over the element is 58% under it. We found no value that we could use for amorphous Ta–N, Ta–Si–N, Ti–Si–N, W–N or a carbide. In 32 scored cases in metallic glasses the same barrier was on average 53% off, and too low in all. So these single hops' barriers and rates shouldn't be taken for those of long-range diffusion. No solution energy was checked. Sites differ, so in nitrides and carbides a case's mean solution energy has a standard error of about 0.24 eV (34% of its typical size), and its mean barrier one of 0.23 eV (18%). In other hosts those are 0.16 eV (26%) and 0.18 eV (16%)."], "members": [{"member": "amorphous Ta₇₅Si₂₅", "r²SCAN": 1.31, "PBEsol": 1.25, "RPBE": 1.24}, {"member": "amorphous Ta₅₀Si₂₀N₃₀", "r²SCAN": 1.15, "PBEsol": 0.95, "RPBE": 1.08}, {"member": "amorphous Ta₃₆Si₁₄N₅₀", "note": "Its record has doubts on 3 of 6 places.", "r²SCAN": 0.38, "PBEsol": 0.09, "RPBE": 0.46}], "agreement": {"margin": 0.05, "all methods": {"on_each_member's_sign": {"agree": 3, "disagree": 0}, "on_each_pair's_order": {"agree": 3, "disagree": 0}}, "PBEsol against r²SCAN": {"on_each_member's_sign": {"agree": 3, "disagree": 0}, "on_each_pair's_order": {"agree": 3, "disagree": 0}, "mean_difference": -0.183, "mean_absolute_difference_as_percent_of_the_mean_size": 19.4, "mean_absolute_difference_in_changes_between_members_as_percent_of_their_mean_size": 24.7}, "RPBE against r²SCAN": {"on_each_member's_sign": {"agree": 3, "disagree": 0}, "on_each_pair's_order": {"agree": 3, "disagree": 0}, "mean_difference": -0.02, "mean_absolute_difference_as_percent_of_the_mean_size": 7.7, "mean_absolute_difference_in_changes_between_members_as_percent_of_their_mean_size": 16.1}}}]}